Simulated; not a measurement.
{"formula": "NbVCo2Ge2", "space_group": "Pm", "property": "band gap", "method": {"name": "HSE06, without phonons or spin–orbit coupling, but for the values that name the coupling", "program": "dft", "known_error": "In our tests on eight compounds of Cr, Fe, Co or Ni without moments, HSE06's gap was always wider than the measured one, by 0.5 to 2.3 eV, about as much as it lay above plain r²SCAN's."}, "notes": ["Coordinates of k are in the reciprocal axes of the conventional cell.", "The remaining notes are on the crystal's structure and ground state.", "r²SCAN puts the magnetic metals Cr, Fe and Co too low in energy beside many of their compounds, so one that has been made can seem unstable, most of all where that element is among its competing phases."], "structure": {"cell": {"a": 7.884, "b": 3.943, "c": 11.825, "beta": 109.45}, "sites": [["Nb", "1a", 0, 0, 0], ["Nb", "1a", 0.2496, 0, 0.4972], ["Nb", "1a", 0.5022, 0, 0.0009], ["Nb", "1b", 0.1238, 0.5, 0.747], ["V", "1a", 0.7498, 0, 0.4989], ["V", "1b", 0.3763, 0.5, 0.251], ["V", "1b", 0.6264, 0.5, 0.7488], ["V", "1b", 0.8759, 0.5, 0.2503], ["Co", "1a", 0.0541, 0, 0.6192], ["Co", "1a", 0.3168, 0, 0.1299], ["Co", "1a", 0.5677, 0, 0.6243], ["Co", "1a", 0.8153, 0, 0.131], ["Co", "1b", 0.1865, 0.5, 0.3692], ["Co", "1b", 0.4427, 0.5, 0.8715], ["Co", "1b", 0.6865, 0.5, 0.3745], ["Co", "1b", 0.9309, 0.5, 0.872], ["Ge", "1a", 0.1257, 0, 0.2491], ["Ge", "1a", 0.3805, 0, 0.7473], ["Ge", "1a", 0.6276, 0, 0.2546], ["Ge", "1a", 0.8692, 0, 0.7465], ["Ge", "1b", 0.2523, 0.5, 0.0024], ["Ge", "1b", 0.5058, 0.5, 0.4993], ["Ge", "1b", 0.7518, 0.5, 0.0024], ["Ge", "1b", 0.9924, 0.5, 0.4937]], "relaxed_in": "r²SCAN", "starting_structure": "a calculated one from the Open Quantum Materials Database"}, "values": {"band_gap_eV": 1.52, "gap_type": "indirect", "valence_top_at": "zone-boundary point k = (0, 0.5, 0)", "conduction_bottom_at": "Γ", "least_direct_gap_eV": 1.65, "least_direct_gap_at": "zone-boundary point k = (0, 0.5, 0.5)", "band_gap_with_spin_orbit_eV": 1.51}, "ground_state": {"method": "r²SCAN", "program": "dft", "energy_above_hull_meV_per_atom": 15, "band_gap_eV": 0.94, "magnetic_order": "none"}, "notes_on_the_results": {"notes": ["The gap with spin–orbit coupling is HSE06's, less the 0.01 eV that the coupling takes from the gap in r²SCAN on this structure."]}, "run_times": {"this_property": ["HSE06 single point with band energies (24 atoms, 48 k-points, bands at 5 k-points): 1.8 min on 16 vCPUs (AMD EPYC).", "r²SCAN+SOC single point with band energies (24 atoms, 24 k-points, with a search for the band edges over many further k-points): 3.4 min on 16 vCPUs (AMD EPYC).", "Together these used 83 vCPU-minutes.", "Of these, the runs added for a study of the band edges with spin–orbit coupling (methods run: r²SCAN+SOC) used 54 vCPU-minutes.", "A calculation may also rest on runs that weren't added for it."]}}